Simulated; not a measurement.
{"formula": "TaRu2Zn", "space_group": "P4/mmm", "property": "optical response and colour of a metal", "method": {"name": "r²SCAN", "program": "dft", "known_error": "In our tests on 21 metals, its reflectance near 633 nm missed the measured one by 4 percentage points in the median, but by 19 to 28 in copper, TiN and AuAl₂, and in an earlier test by 38 in VN."}, "notes": ["The spectrum is that of independent particles, without local fields or spin–orbit coupling. The free electrons' damping isn't calculated, but taken as 0.1 eV. The transitions between bands are smeared by 0.1 eV, and their lifetimes, which would smooth peaks and dips, are left out.", "A reflectance is a flat surface's at normal incidence, and the colour is that of its mirror reflection in daylight. They and ε are means over polarisations. The film is free-standing and has that mean ε, and the sunlight is AM1.5G. The sphere is far smaller than the wavelength, and a value for a range is a mean over photon energy.", "The lowest plasmon is taken as the first energy at which ε₁ rises through zero with an ε₂ under 2, or under 5 if that zero is sharp. The strongest peak of energy loss can lie far higher. Over 8 eV ε₁ often grazes zero, so the plasmon can be many eV wide, and another zero could have counted. Its energy hasn't been tested against measurement."], "values": {"unscreened_plasma_energy_of_free_electrons_eV": 4.71, "least_unscreened_plasma_energy_over_polarisations_eV": 3.53, "polarisation_of_plasmon_and_onset": "across c", "lowest_plasmon_eV": 14.7, "interband_onset_eV": null, "reflectance_percent": {"450 nm": 56, "550 nm": 52, "633 nm": 50, "650 nm": 50}, "permittivity_at_633_nm": {"ε1": 17, "ε2": 21}, "interband_ε2": {"0.5 eV": 43, "0.75 eV": 13, "1 eV": 7.3, "1.25 eV": 12, "1.5 eV": 15, "2 eV": 21, "3 eV": 24, "5 eV": 15}, "colour_CIELAB": {"L*": 77, "a*": -1, "b*": -4, "C*": 4}, "sunlight_absorbed_by_an_opaque_piece_percent": 47, "daylight_through_a_10_nm_film_percent": 17, "width_of_hyperbolic_range_eV": 0.0, "absorption_of_a_small_sphere_in_water_um2_per_um3": {"400 to 700 nm": 7.7, "700 to 1350 nm": 5.4}, "mean_interband_ε2_from_800_to_2500_nm": 15}, "structure": {"cell": {"a": 3.125, "c": 5.944}, "sites": [["Ta", "1a", 0, 0, 0], ["Ru", "2h", 0.5, 0.5, 0.2563], ["Zn", "1b", 0, 0, 0.5]], "relaxed_in": "r²SCAN", "starting_structure": "a calculated one from the Open Quantum Materials Database"}, "ground_state": {"method": "r²SCAN", "program": "dft", "energy_above_hull_meV_per_atom": 0, "magnetic_order": "none"}, "notes_on_the_results": {"notes": ["The free electrons' plasma energy is 4.71 eV (5.2 across c and 3.5 along c). The plasmon is given for light polarised across c, where the crystal conducts best. That polarisation's ε₁ first rises through zero at 1.09 eV, but with an ε₂ of 9.1 that is too damped to count as a plasmon. The lowest zero that is sharp, or has little loss, is the plasmon at 14.70 eV.", "Up to 8 eV, the mean ε₂ of the transitions between bands has a local peak of 29 at 2.6 eV. For light polarised across c, the ε₂ of the transitions between bands is already over 1 at 0.3 eV, the lowest energy that is looked at, so no onset is given. A clear window, in which it stays under 1 just above the plasmon, is looked for only where the plasmon lies under 5 eV.", "At 633 nm, depending on the polarisation, it reflects 48% across c and 53% along c, a contrast of 5 points.", "Between 0.5 and 5 eV, a small sphere of it in water absorbs with its most prominent peak at 1.04 eV, where its cross-section for each volume is 9.5 μm² per μm³ and ε is −3.4 + 9.0i for the polarisation that absorbs most. By 5 eV that cross-section has risen further, to 37. The sphere's plasmon needs ε₁ near −3.5 and a small ε₂.", "From 3.17 eV to 3.98 eV, ε₁ is negative for one polarisation and positive for another, and that is the widest of several such stretches. But to count as hyperbolic it has to be larger in size than ε₂ in both, and no such range is 0.05 eV wide. Within that stretch it comes nearest at 3.32 eV, where ε is −2.3 + 22i across c and 7.7 + 19i along c."]}, "run_times": {"this_property": ["r²SCAN single point with independent-particle optics (4 atoms, 980 k-points, 34 empty bands, k·p interpolation between the k-points): 8.6 min on 4 vCPUs (AMD EPYC)."]}}